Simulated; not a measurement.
{"series": "Ions by the loss of CO from FeHₙ(CO)2, in the gas", "what_changes": "the number of H ligands, n", "about": "These values are gathered from the members' own records, and the series may have further members that aren't given here. A pair of members is compared in the methods that have both. The methods disagree on it if two put it in opposite orders, each by more than any stated margin, and it's otherwise too close to tell if one is within that margin. Signs are counted likewise. A percentage is null where the mean size is within the margin. Agreement between methods doesn't show that they're right.", "quantities": [{"quantity": "the threshold at 0 K of dissociative ionisation, in eV", "methods_and_checks": ["A threshold is the least energy that an electron has to bring for the parts at rest, with no barrier or resonance calculated, and a negative one means that the step gives out energy. Single points in PySCF, in a triple-zeta basis with diffuse functions (quadruple zeta for CCSD(T)), on ωB97X-D3(BJ) structures, with a shared spin–orbit shift and, unless the value is vertical, zero-point energy. A member may never have been made. Each ion has the lowest form that any start reached. Other isomers weren't searched for, and may lie lower. The check that follows covers only the members that are marked as within it. On 16 measured thresholds of dissociative ionisation (of halomethanes, three hydrides and three carbonyls), ωB97M-V is off by a mean of 0.25 eV (2.1%), which passes the limit of 3% that was set beforehand, as do its trends."], "members": [{"member": "e⁻ + Fe(CO)2 → Fe(CO)⁺ + CO + 2 e⁻", "note": "ωB97M-V is 0.59 eV from CCSD(T) for this value, so the main value is unsure. CCSD(T) is unsure, since its triples move it by 0.94 eV for this value. Its own record has more doubts.", "ωB97M-V": 7.75, "PBE0-D3(BJ)": 8.15, "r²SCAN-D4": 8.6, "B2GP-PLYP-D3(BJ)": 8.51, "CCSD(T)": 8.35}, {"member": "e⁻ + FeH(CO)2 → FeH(CO)⁺ + CO + 2 e⁻", "note": "The methods disagree on the spin of FeH(CO)2: the doublet is lower in r²SCAN-D4 and B2GP-PLYP-D3(BJ), by up to 0.33 eV. The relaxed FeH(CO)2 is taken as the quartet in every method. CCSD(T) is unsure, since its triples move it by 0.66 eV for this value. Its own record has more doubts.", "ωB97M-V": 8.31, "PBE0-D3(BJ)": 8.66, "r²SCAN-D4": 9.29, "B2GP-PLYP-D3(BJ)": 8.36, "CCSD(T)": 8.42}, {"member": "e⁻ + FeH2(CO)2 → FeH2(CO)⁺ (rearranged) + CO + 2 e⁻", "note": "FeH2(CO)⁺ has 1 new H–H contact at a bonding distance (0.78 Å). So this value isn't comparable with an intact ion's. ωB97M-V is 0.38 eV from CCSD(T) for this value, so the main value is unsure. CCSD(T) is unsure, since its triples move it by 0.66 eV for this value.", "ωB97M-V": 7.65, "PBE0-D3(BJ)": 7.98, "r²SCAN-D4": 8.6, "B2GP-PLYP-D3(BJ)": 7.78, "CCSD(T)": 8.03}], "agreement": {"margin": 0.05, "all methods": {"on_each_member's_sign": {"agree": 3, "disagree": 0}, "on_each_pair's_order": {"agree": 1, "disagree": 1, "too_close_to_tell": 1}}, "PBE0-D3(BJ) against ωB97M-V": {"on_each_member's_sign": {"agree": 3, "disagree": 0}, "on_each_pair's_order": {"agree": 3, "disagree": 0}, "mean_difference": 0.36, "mean_absolute_difference_as_percent_of_the_mean_size": 4.6, "mean_absolute_difference_in_changes_between_members_as_percent_of_their_mean_size": 10.6}, "r²SCAN-D4 against ωB97M-V": {"on_each_member's_sign": {"agree": 3, "disagree": 0}, "on_each_pair's_order": {"agree": 2, "disagree": 0, "too_close_to_tell": 1}, "mean_difference": 0.927, "mean_absolute_difference_as_percent_of_the_mean_size": 11.7, "mean_absolute_difference_in_changes_between_members_as_percent_of_their_mean_size": 19.7}, "B2GP-PLYP-D3(BJ) against ωB97M-V": {"on_each_member's_sign": {"agree": 3, "disagree": 0}, "on_each_pair's_order": {"agree": 2, "disagree": 1}, "mean_difference": 0.313, "mean_absolute_difference_as_percent_of_the_mean_size": 4.0, "mean_absolute_difference_in_changes_between_members_as_percent_of_their_mean_size": 107.6}, "CCSD(T) against ωB97M-V": {"on_each_member's_sign": {"agree": 3, "disagree": 0}, "on_each_pair's_order": {"agree": 3, "disagree": 0}, "mean_difference": 0.363, "mean_absolute_difference_as_percent_of_the_mean_size": 4.6, "mean_absolute_difference_in_changes_between_members_as_percent_of_their_mean_size": 74.2}}}, {"quantity": "the threshold at 0 K of dissociative attachment, with the electron on what remains, in eV", "methods_and_checks": ["A threshold is the least energy that an electron has to bring for the parts at rest, with no barrier or resonance calculated, and a negative one means that the step gives out energy. Single points in PySCF, in a triple-zeta basis with diffuse functions (quadruple zeta for CCSD(T)), on ωB97X-D3(BJ) structures, with a shared spin–orbit shift and, unless the value is vertical, zero-point energy. A member may never have been made. Each ion has the lowest form that any start reached. Other isomers weren't searched for, and may lie lower. Thresholds of attachment aren't checked against measurements."], "members": [{"member": "e⁻ + Fe(CO)2 → Fe(CO)⁻ + CO", "note": "In the reference determinant of CCSD(T), Fe(CO)2 is a mixture of spins (⟨S²⟩ is 2.26, against 2.00 for a pure triplet), which makes CCSD(T) and B2GP-PLYP-D3(BJ) less sure. In ωB97M-V, Fe(CO)⁻ is a mixture of spins (⟨S²⟩ is 4.17, against 3.75 for a pure quartet), and no energy is corrected for that.", "ωB97M-V": 0.48, "PBE0-D3(BJ)": 0.6, "r²SCAN-D4": 0.64, "B2GP-PLYP-D3(BJ)": 1.18, "CCSD(T)": 0.45}, {"member": "e⁻ + FeH(CO)2 → FeH(CO)⁻ + CO", "note": "The methods disagree on the spin of FeH(CO)2: the doublet is lower in r²SCAN-D4 and B2GP-PLYP-D3(BJ), by up to 0.33 eV. The relaxed FeH(CO)2 is taken as the quartet in every method. In the reference determinant of B2GP-PLYP-D3(BJ), FeH(CO)2 is a mixture of spins (⟨S²⟩ is 4.09, against 3.75 for a pure quartet), which makes B2GP-PLYP-D3(BJ) less sure. Its own record has more doubts.", "ωB97M-V": -0.18, "PBE0-D3(BJ)": -0.02, "r²SCAN-D4": 0.07, "B2GP-PLYP-D3(BJ)": 0.14, "CCSD(T)": -0.43}, {"member": "e⁻ + FeH2(CO)2 → FeH2(CO)⁻ + CO", "note": "In the reference determinant of CCSD(T), FeH2(CO)⁻ is a mixture of spins (⟨S²⟩ is 4.19, against 3.75 for a pure quartet), which makes CCSD(T) and B2GP-PLYP-D3(BJ) less sure.", "ωB97M-V": -0.44, "PBE0-D3(BJ)": -0.26, "r²SCAN-D4": -0.06, "B2GP-PLYP-D3(BJ)": 0.28, "CCSD(T)": -0.37}], "agreement": {"margin": 0.05, "all methods": {"on_each_member's_sign": {"agree": 1, "disagree": 2}, "on_each_pair's_order": {"agree": 2, "disagree": 1}}, "PBE0-D3(BJ) against ωB97M-V": {"on_each_member's_sign": {"agree": 2, "disagree": 0, "too_close_to_tell": 1}, "on_each_pair's_order": {"agree": 3, "disagree": 0}, "mean_difference": 0.153, "mean_absolute_difference_as_percent_of_the_mean_size": 41.8, "mean_absolute_difference_in_changes_between_members_as_percent_of_their_mean_size": 6.5}, "r²SCAN-D4 against ωB97M-V": {"on_each_member's_sign": {"agree": 2, "disagree": 1}, "on_each_pair's_order": {"agree": 3, "disagree": 0}, "mean_difference": 0.263, "mean_absolute_difference_as_percent_of_the_mean_size": 71.8, "mean_absolute_difference_in_changes_between_members_as_percent_of_their_mean_size": 23.9}, "B2GP-PLYP-D3(BJ) against ωB97M-V": {"on_each_member's_sign": {"agree": 1, "disagree": 2}, "on_each_pair's_order": {"agree": 2, "disagree": 1}, "mean_difference": 0.58, "mean_absolute_difference_as_percent_of_the_mean_size": 158.2, "mean_absolute_difference_in_changes_between_members_as_percent_of_their_mean_size": 43.5}, "CCSD(T) against ωB97M-V": {"on_each_member's_sign": {"agree": 3, "disagree": 0}, "on_each_pair's_order": {"agree": 2, "disagree": 1}, "mean_difference": -0.07, "mean_absolute_difference_as_percent_of_the_mean_size": 31.8, "mean_absolute_difference_in_changes_between_members_as_percent_of_their_mean_size": 34.8}}}]}